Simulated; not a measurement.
{"formula": "RbLiGa2Br8", "space_group": "R-3", "property": "spin–orbit splittings at the band edges", "method": {"name": "r²SCAN with spin–orbit coupling", "program": "dft", "known_error": "In our tests on 11 semiconductors with no atom heavier than tellurium, r²SCAN's split-off energies were typically 5% under the measured ones (in Carrier and Wei, arXiv:cond-mat/0403409), while its gaps are usually too narrow, and its spin splittings have had only one test against measurement (Sakano et al., arXiv:1205.3005)."}, "notes": ["The bands, and so the gap, were made self-consistent with spin–orbit coupling, with no atom moved.", "The crystal has an inversion, which with time reversal keeps every level twofold, so no band's spins are split.", "The remaining notes are on the crystal's structure and ground state.", "The gap of a halide in r²SCAN+rVV10 is typically 25 to 35% too narrow, by our tests."], "values": {"r²SCAN_gap_without_the_coupling_eV": 4.11, "r²SCAN_gap_with_the_coupling_eV": 3.96, "valence_top_at": "Γ", "conduction_bottom_at": "Γ", "valence_spin_splitting_meV": 0, "valence_spin_splitting_coefficient_α_eV_Å": 0, "conduction_spin_splitting_meV": 0, "conduction_spin_splitting_coefficient_α_eV_Å": 0}, "structure": {"cell": {"a": 6.618, "c": 28.29}, "sites": [["Rb", "3a", 0, 0, 0], ["Li", "3b", 0, 0, 0.5], ["Ga", "6c", 0, 0, 0.2484], ["Br", "6c", 0, 0, 0.3309], ["Br", "18f", -0.0079, 0.3337, 0.2236]], "relaxed_in": "r²SCAN+rVV10", "starting_structure": "a calculated one from the Alexandria database"}, "ground_state": {"method": "r²SCAN+rVV10", "program": "dft", "energy_above_hull_meV_per_atom": 1, "magnetic_order": "none"}, "notes_on_the_results": {"notes": ["Without the coupling, neither edge is a threefold level that lies clear of the other bands, so no split-off energy is given."]}, "run_times": {"this_property": ["r²SCAN single point, 2 runs (12 atoms): 7 s (32 k-points) and 11 s (108 k-points) on 4 vCPUs (Intel Xeon).", "r²SCAN single point with band energies (12 atoms, 32 k-points, bands at 50 k-points): 5 s on 16 vCPUs (AMD EPYC).", "r²SCAN single point with band energies (12 atoms, 32 k-points, bands at 3 k-points): 6 s on 4 vCPUs (Intel Xeon).", "r²SCAN+SOC single point with band energies (12 atoms, 32 k-points, with a search for the band edges over many further k-points): 6 s on 16 vCPUs (AMD EPYC).", "Together these used 4.5 vCPU-minutes."]}}